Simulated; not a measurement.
{"material": "amorphous SiO₂/largely crystalline HfO₂ with an oxide layer of 75% In and 25% Ti", "family": "dipole layers between amorphous silica and largely crystalline hafnia", "design": {"dopant": "In", "codopant": "Ti", "share": 25}, "added_cations_1e14_per_cm2": {"In": 5.44, "Ti": 1.81}, "method": "Learned potentials made this structure. NEP89 quenched the two films, and PET-MAD relaxed them, and then, with every mass set to 25 u, melted the middle of the stack at 5000 K, held it at 3200 K for 4.5 ps, cooled it to 1400 K in 9 ps and then to 100 K, and relaxed it. r²SCAN at 500 eV (PAW, Γ point, dipole correction) then relaxed it for up to 12 steps, towards 0.12 eV/Å. Atoms tagged 0 stayed where the potentials put them, and those tagged 2 moved as one body. The undoped stacks' and crystalline oxides' values were calculated beforehand in the DFT code, with the same PAW files. A threshold shift is the vacuum step of a blank, which is the same stack with a layer of HfO₂, less this stack's.", "check_against_measurements": "This method missed its check: for six elements, differences between mean shifts were 0.32 V off, where 0.25 was allowed and predicting no change gives 0.44. That supports a large change's direction, and not its size. The other quantities are unchecked. No measured shift was compared for In. Measured with Ti alone, in other stacks: about +0.25 V for 1 nm of its oxide (Maeng et al., Applied Physics Letters 96, 082905, 2010).", "limits": "There is no silicon channel, gate metal or fixed charge, and the layer was put at the interface by hand. The potentials have no explicit long-range electrostatics. PET-MAD's energies favour large dipoles more than r²SCAN's do, so it probably exaggerates differences between layers. The slab's free faces can set its gap. The melt's height is fixed by an assumed volume for each oxide, which the added thickness mostly repeats.", "note": "This is one small glass. Its step scatters from glass to glass by 0.6 to 1.2 V, depending on the layer, so only the mean of many is a prediction. A state's shares are as the DFT code divides it among the atoms, and another division would give other shares.", "zero_of_the_shifts": "The blank only adds HfO₂ to HfO₂, which should shift nothing, yet its vacuum step lies 0.26 ± 0.05 V from that of the stack with no layer, for an unknown cause. So the zero of these shifts is unsure by about that much, and those from the blank were mostly more negative than the measured ones. This layer's mean shift is negative from the blank and positive from the stack with no layer, so the calculation doesn't show which way it moves a threshold.", "threshold_shift_of_all_cells_V": {"mean": -0.043, "standard_error": 0.065, "cells": 127, "mean_from_the_stack_with_no_layer": 0.22}, "r2SCAN": {"vacuum_step_hafnia_less_silica_eV": -1.977, "slab_gap_eV": 3.242, "highest_filled_state_shares": {"Si": 0.0, "O": 0.95, "Hf": 0.05, "In": 0.0, "Ti": 0.0}, "lowest_empty_state_shares": {"Si": 0.02, "O": 0.48, "Hf": 0.03, "In": 0.32, "Ti": 0.14}, "threshold_shift_V": 0.433, "largest_force_left_eV_per_angstrom": 0.104, "dopants": {"In": {"effective_coordination_number": 4.69, "oxygen_bond_angstrom": 2.136, "share_of_its_oxygens_on_Si": 0.45, "share_of_its_oxygens_on_Hf": 0.45}, "Ti": {"effective_coordination_number": 4.13, "oxygen_bond_angstrom": 1.859, "share_of_its_oxygens_on_Si": 0.25, "share_of_its_oxygens_on_Hf": 0.38}}, "Si_O_Si_bridges": 41, "oxygens_on_one_Si": 14, "O_O_bonds": 0}, "structure_from_the_learned_potentials": {"cell_angstrom": [10.5, 10.5, 29.0], "elements": "Si O Si Si Si O O O O Si O O Si O O O O O Si O O Si O O Si Si O Si O Si O O O O Si O O Si O Si O O O Si Si O Si Si Si O Si O O O Si O O O O O O O O Si O O O O O Si O O Hf O Hf O O O O O O Hf O O O Hf Hf O Hf O O Hf Hf Hf O O Hf O Hf O O Hf Hf Hf O Hf O O O Hf O O Hf Hf Hf O O O O O O Hf O O Hf O O O O O O O O O O Hf O O Hf Hf O O O O O O In O In O In Ti In In Ti O O O O O O In O O O", "tags": "000010011100010000011100110110011101101110000110110000111001101111001000221212122212212122222111211121122122221122122121122111222221111112111111111111111111111111111", "positions_angstrom": [[8.664, 9.329, 6.339], [10.185, 8.838, 6.278], [7.684, 6.596, 6.192], [7.259, 2.282, 8.618], [7.662, 7.592, 11.819], [2.057, 10.131, 6.26], [5.978, 1.662, 7.824], [1.229, 3.807, 12.611], [3.172, 8.542, 12.461], [2.76, 2.387, 9.198], [9.453, 3.037, 5.345], [3.985, 9.291, 7.735], [4.941, 5.082, 6.365], [7.321, 10.222, 14.453], [10.035, 4.465, 7.594], [1.264, 8.725, 8.324], [8.048, 9.364, 7.859], [1.68, 3.224, 8.391], [7.469, 8.053, 8.658], [1.649, 3.912, 17.044], [3.34, 7.516, 9.442], [0.085, 8.383, 14.513], [6.226, 5.941, 5.849], [8.746, 0.332, 5.728], [5.252, 4.351, 9.294], [1.944, 7.365, 12.306], [8.416, 2.32, 7.502], [8.387, 2.124, 11.437], [4.167, 3.142, 9.411], [5.539, 1.998, 6.278], [4.389, 0.881, 6.008], [5.236, 5.191, 10.649], [1.294, 7.317, 10.818], [7.731, 1.585, 10.013], [3.386, 0.126, 7.049], [1.973, 2.26, 15.014], [0.66, 4.675, 10.116], [2.026, 5.938, 6.212], [8.632, 0.874, 12.441], [3.466, 9.852, 11.424], [6.762, 3.764, 9.059], [6.88, 1.986, 5.355], [7.811, 8.13, 5.59], [4.512, 8.522, 9.036], [0.859, 4.606, 8.508], [7.466, 3.187, 12.22], [1.046, 2.464, 16.384], [1.22, 8.806, 6.702], [0.826, 3.364, 11.142], [2.888, 6.177, 12.891], [9.922, 4.499, 5.965], [8.8, 5.603, 5.57], [1.813, 5.718, 7.813], [5.887, 7.891, 8.518], [8.565, 10.13, 13.436], [1.978, 2.282, 10.628], [6.092, 7.414, 12.154], [4.932, 5.23, 7.969], [3.539, 5.602, 5.747], [2.147, 9.734, 10.48], [10.015, 9.884, 14.221], [0.9, 5.006, 5.449], [4.695, 9.511, 10.383], [1.928, 8.299, 9.699], [7.902, 7.843, 10.214], [8.406, 8.798, 12.535], [4.967, 3.49, 6.054], [1.839, 7.519, 5.959], [5.275, 8.289, 15.369], [8.409, 1.913, 5.931], [7.998, 6.759, 7.806], [3.024, 1.074, 8.293], [6.189, 5.2, 22.129], [7.3, 3.45, 21.839], [4.212, 0.289, 19.586], [10.022, 10.447, 21.641], [9.863, 2.677, 11.086], [7.631, 1.7, 23.653], [7.536, 9.817, 17.153], [4.822, 1.697, 23.605], [10.021, 3.442, 21.637], [3.524, 10.447, 23.228], [1.915, 6.889, 18.422], [2.052, 10.446, 21.836], [7.302, 10.452, 21.839], [10.427, 6.922, 19.438], [0.937, 1.697, 22.118], [7.206, 6.88, 17.272], [0.939, 8.697, 22.12], [2.38, 8.698, 23.65], [2.379, 1.7, 23.644], [8.776, 3.447, 23.226], [0.938, 5.196, 22.119], [8.738, 3.748, 19.832], [8.867, 0.877, 19.235], [0.526, 5.316, 14.957], [6.189, 8.701, 22.127], [4.958, 6.963, 18.506], [6.971, 6.905, 19.264], [5.318, 10.459, 17.979], [4.773, 10.45, 21.645], [3.433, 7.013, 19.691], [8.87, 8.241, 17.004], [8.776, 10.449, 23.228], [7.633, 5.198, 23.655], [1.72, 3.382, 19.06], [10.074, 1.698, 23.597], [4.823, 5.198, 23.603], [2.051, 6.947, 21.837], [6.186, 1.7, 22.128], [6.284, 8.75, 20.037], [5.69, 5.393, 14.186], [3.525, 6.946, 23.229], [3.522, 3.447, 23.228], [0.182, 0.102, 19.051], [10.019, 6.946, 21.637], [4.822, 8.697, 23.6], [3.453, 4.743, 19.332], [2.38, 5.197, 23.649], [6.468, 1.998, 15.906], [6.024, 1.405, 19.988], [8.778, 6.947, 23.228], [7.632, 8.703, 23.654], [1.076, 1.702, 20.082], [5.106, 3.615, 19.077], [6.151, 5.118, 20.049], [4.771, 6.947, 21.644], [10.074, 5.195, 23.594], [4.771, 3.447, 21.645], [2.052, 3.449, 21.832], [10.074, 8.692, 23.596], [1.22, 8.094, 15.616], [0.858, 5.143, 20.053], [10.062, 3.398, 18.546], [3.371, 8.998, 19.702], [1.441, 6.306, 16.51], [8.281, 6.137, 12.425], [7.301, 6.951, 21.844], [7.207, 10.313, 19.093], [5.96, 10.26, 15.884], [3.586, 2.178, 19.12], [8.665, 5.695, 19.684], [1.289, 1.466, 17.65], [10.248, 9.572, 17.433], [7.746, 4.287, 15.355], [7.275, 3.253, 18.535], [6.461, 4.943, 12.208], [0.627, 7.702, 13.155], [8.379, 2.833, 16.825], [0.646, 8.763, 20.006], [2.378, 4.494, 14.137], [5.873, 3.665, 15.356], [5.219, 6.469, 16.494], [4.652, 7.255, 13.632], [3.424, 1.527, 14.056], [4.202, 0.456, 15.148], [10.041, 2.438, 15.822], [3.274, 5.97, 15.634], [10.078, 6.61, 17.468], [4.333, 3.132, 14.204], [5.265, 4.273, 16.99], [9.067, 5.533, 14.342], [3.584, 0.624, 12.391], [9.213, 7.574, 15.023], [8.6, 8.238, 19.105]]}, "structure_after_r2SCAN": {"cell_angstrom": [10.5, 10.5, 29.0], "elements": "Si O Si Si Si O O O O Si O O Si O O O O O Si O O Si O O Si Si O Si O Si O O O O Si O O Si O Si O O O Si Si O Si Si Si O Si O O O Si O O O O O O O O Si O O O O O Si O O Hf O Hf O O O O O O Hf O O O Hf Hf O Hf O O Hf Hf Hf O O Hf O Hf O O Hf Hf Hf O Hf O O O Hf O O Hf Hf Hf O O O O O O Hf O O Hf O O O O O O O O O O Hf O O Hf Hf O O O O O O In O In O In Ti In In Ti O O O O O O In O O O", "tags": "000010011100010000011100110110011101101110000110110000111001101111001000221212122212212122222111211121122122221122122121122111222221111112111111111111111111111111111", "positions_angstrom": [[8.664, 9.329, 6.339], [10.185, 8.838, 6.278], [7.684, 6.596, 6.192], [7.259, 2.282, 8.618], [7.698, 7.561, 11.762], [2.057, 10.131, 6.26], [5.978, 1.662, 7.824], [1.142, 3.803, 12.581], [3.157, 8.529, 12.399], [2.76, 2.386, 9.194], [9.453, 3.037, 5.345], [3.985, 9.291, 7.735], [4.941, 5.082, 6.365], [7.265, 10.136, 14.336], [10.035, 4.465, 7.594], [1.264, 8.725, 8.324], [8.048, 9.364, 7.859], [1.68, 3.224, 8.391], [7.469, 8.053, 8.658], [1.552, 3.801, 16.871], [3.345, 7.513, 9.447], [0.051, 8.356, 14.433], [6.226, 5.941, 5.849], [8.746, 0.332, 5.728], [5.243, 4.342, 9.282], [1.923, 7.348, 12.236], [8.416, 2.32, 7.502], [8.377, 2.099, 11.411], [4.173, 3.126, 9.4], [5.539, 1.998, 6.278], [4.389, 0.881, 6.008], [5.193, 5.186, 10.638], [1.263, 7.297, 10.757], [7.702, 1.56, 10.003], [3.386, 0.126, 7.049], [1.927, 2.203, 14.849], [0.632, 4.669, 10.107], [2.026, 5.938, 6.212], [8.618, 0.849, 12.406], [3.46, 9.843, 11.374], [6.763, 3.764, 9.072], [6.88, 1.986, 5.355], [7.811, 8.13, 5.59], [4.512, 8.522, 9.036], [0.859, 4.606, 8.508], [7.474, 3.167, 12.217], [0.954, 2.367, 16.182], [1.22, 8.806, 6.702], [0.793, 3.346, 11.105], [2.864, 6.152, 12.788], [9.922, 4.499, 5.965], [8.8, 5.603, 5.57], [1.813, 5.718, 7.813], [5.887, 7.891, 8.518], [8.553, 10.09, 13.373], [1.98, 2.289, 10.627], [6.12, 7.419, 12.063], [4.932, 5.23, 7.969], [3.539, 5.602, 5.747], [2.135, 9.728, 10.452], [9.981, 9.861, 14.187], [0.9, 5.006, 5.449], [4.704, 9.516, 10.363], [1.926, 8.29, 9.68], [7.954, 7.828, 10.177], [8.452, 8.761, 12.47], [4.967, 3.49, 6.054], [1.839, 7.519, 5.959], [5.188, 8.238, 15.224], [8.409, 1.913, 5.931], [7.998, 6.759, 7.806], [3.024, 1.074, 8.293], [6.017, 5.106, 21.914], [7.129, 3.356, 21.623], [4.046, 0.196, 19.366], [9.85, 10.354, 21.426], [9.844, 2.642, 11.022], [7.46, 1.607, 23.437], [7.387, 9.685, 17.015], [4.651, 1.604, 23.389], [9.849, 3.349, 21.422], [3.353, 10.353, 23.012], [1.77, 6.788, 18.312], [1.881, 10.353, 21.62], [7.131, 10.358, 21.624], [10.28, 6.834, 19.242], [0.766, 1.603, 21.903], [7.109, 6.752, 17.074], [0.767, 8.603, 21.905], [2.209, 8.604, 23.435], [2.208, 1.606, 23.429], [8.605, 3.353, 23.01], [0.767, 5.102, 21.904], [8.644, 3.657, 19.62], [8.734, 0.779, 18.981], [0.491, 5.275, 14.83], [6.018, 8.608, 21.912], [4.83, 6.885, 18.256], [6.837, 6.804, 19.056], [5.19, 10.404, 17.789], [4.601, 10.356, 21.429], [3.349, 6.918, 19.486], [8.726, 8.135, 16.814], [8.604, 10.356, 23.012], [7.462, 5.104, 23.44], [1.608, 3.295, 18.861], [9.903, 1.604, 23.382], [4.652, 5.105, 23.388], [1.88, 6.853, 21.622], [6.015, 1.607, 21.913], [6.13, 8.653, 19.827], [5.642, 5.392, 14.104], [3.354, 6.852, 23.014], [3.351, 3.353, 23.012], [0.057, 0.013, 18.812], [9.848, 6.852, 21.422], [4.651, 8.603, 23.385], [3.316, 4.644, 19.136], [2.208, 5.103, 23.434], [6.445, 1.899, 15.756], [5.861, 1.328, 19.79], [8.607, 6.854, 23.013], [7.461, 8.61, 23.439], [0.913, 1.619, 19.871], [4.989, 3.502, 18.89], [5.969, 5.05, 19.839], [4.6, 6.854, 21.429], [9.903, 5.102, 23.379], [4.6, 3.354, 21.43], [1.88, 3.355, 21.617], [9.903, 8.599, 23.381], [1.187, 8.046, 15.529], [0.659, 5.002, 19.843], [9.909, 3.28, 18.276], [3.218, 8.91, 19.468], [1.36, 6.249, 16.382], [8.281, 6.087, 12.337], [7.129, 6.857, 21.629], [7.052, 10.239, 18.924], [5.86, 10.158, 15.728], [3.433, 2.089, 18.915], [8.509, 5.591, 19.476], [1.169, 1.339, 17.428], [10.096, 9.476, 17.218], [7.688, 4.222, 15.247], [7.147, 3.152, 18.38], [6.463, 4.914, 12.146], [0.618, 7.716, 13.072], [8.334, 2.709, 16.677], [0.486, 8.686, 19.801], [2.375, 4.465, 14.034], [5.859, 3.555, 15.225], [5.162, 6.334, 16.26], [4.64, 7.238, 13.456], [3.401, 1.501, 13.95], [4.101, 0.414, 15.071], [9.965, 2.365, 15.582], [3.186, 5.866, 15.539], [9.96, 6.517, 17.28], [4.328, 3.098, 14.069], [5.175, 4.147, 16.83], [9.057, 5.425, 14.222], [3.618, 0.625, 12.305], [9.178, 7.506, 14.867], [8.467, 8.112, 18.92]]}, "run_times": ["melt and quench of 2 cells with the learned potential PET-MAD, 64 runs (165 atoms): 2,012 to 5,506 s each on 4 vCPUs (AMD EPYC, Intel Xeon).", "r²SCAN relaxation, 127 runs (165 atoms): 102 to 1,129 s each on 16 vCPUs (AMD EPYC, Intel Xeon).", "HSE06 single point, 4 runs (165 atoms): 474 to 1,427 s each on 16 vCPUs (AMD EPYC, Intel Xeon)."]}